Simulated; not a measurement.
{"formula": "ZnGa4Al", "space_group": "C2/c", "property": "orbital make-up of the electronic states", "method": {"name": "r²SCAN, with Löwdin's projections of the states", "program": "our DFT code", "known_error": "In our tests on 61 crystals, our DFT code and VASP agreed within 0.05 eV on a centre and 1 point on a share nine times in ten, but another choice of orbitals often changes a share by 10 to 60% of itself, and typically moves a centre by 0.1 eV, or by 0.3 for an early metal's d and 0.7 for a metal's p."}, "notes": ["Our DFT code projects the states on free atoms' orbitals, made orthogonal by Löwdin's method, and our own script averages over energy, so counts and shares are approximate.", "A shell's centre is the mean energy of the middle 80% of its filled states, over all its element's atoms, and its marks are the means around their 10% and 90% points. Its count includes its share of the bonds, so a formally empty shell has one too.", "In our tests against measurement (in arXiv:1505.05245 and arXiv:2007.11150), r²SCAN put the d states of Zn and Cd 1.6 to 3.2 eV too high.", "Energies are from the Fermi level, and states are counted down to −17 eV. A shell may have gaps between its marks, so its centre is a mean and needn't be a level. Weight in a distant band can pull a mark far out, and the centre too.", "Densities of states are of both spins, and are converged to about 5%, except beside narrow peaks and in dips. Those at the Fermi level are averaged over about 0.1 eV, so beside a steep edge they take in its tail.", "The rest of the states lies in shells that aren't named, such as most elements' outer s, or in no orbital, as between the atoms. Most metals' empty p shells aren't projected on, so their neighbours' counts and shares take in part of that weight."], "caution": "The crystal's structure or ground state is in some doubt; see the notes after the results.", "structure": {"cell": {"a": 7.781, "b": 14.654, "c": 4.116, "beta": 116.37}, "sites": [["Zn", "4e", 0, 0.0589, 0.25], ["Ga", "8f", 0.1358, 0.2121, 0.6344], ["Ga", "8f", 0.2082, 0.4333, 0.9306], ["Al", "4e", 0, 0.3667, 0.25]], "relaxed_in": "r²SCAN", "starting_structure": "a calculated one from the Alexandria database"}, "values": {"filled_shells": {"Zn 3d": {"electrons_per_atom": 9.9, "centre_eV": -7.78, "lower_mark_eV": -8.2, "upper_mark_eV": -7.3}, "Ga 4s": {"electrons_per_atom": 1.2, "centre_eV": -5.82, "lower_mark_eV": -10.0, "upper_mark_eV": -1.4}, "Ga 4p": {"electrons_per_atom": 2.1, "centre_eV": -3.96, "lower_mark_eV": -8.9, "upper_mark_eV": -0.7}, "Al 3p": {"electrons_per_atom": 1.9, "centre_eV": -4.7, "lower_mark_eV": -9.5, "upper_mark_eV": -0.8}}, "states_at_the_fermi_level_per_eV_per_atom": 0.37, "mean_states_per_eV_per_atom_in_ranges_from_the_fermi_level": {"−1.5 to 0 eV": 0.35, "−0.3 to 0 eV": 0.35, "0 to 0.3 eV": 0.36, "0 to 1.5 eV": 0.36}, "shares_at_the_fermi_level_percent": {"Ga 4p": 59, "Ga 4s": 17, "Al 3p": 11, "Zn 3d": 1, "the rest": 14}, "states_at_the_fermi_level_per_eV_per_atom_of_its_element": {"Zn 3d": 0.012, "Ga 4s": 0.093, "Ga 4p": 0.33, "Al 3p": 0.24}}, "ground_state": {"method": "r²SCAN", "program": "our DFT code", "energy_above_hull_meV_per_atom": 120, "magnetic_order": "none"}, "notes_on_the_results": {"notes": ["Within 1.5 eV of the Fermi level the density of states, per eV and atom and averaged over about 0.1 eV, is highest (0.39) at +0.90 eV. Within 1.5 eV of the Fermi level it is lowest (0.33) at −1.20 eV.", "The remaining notes are on the crystal's structure and ground state.", "The crystal's relaxation moved far from the starting structure."]}, "run_times": {"this_property": ["Our DFT code, r²SCAN single point with density of states (12 atoms, 9×9×9 k-mesh, 17×17×17 k-mesh for the density of states): 3.4 min on 16 vCPUs (Intel Xeon)."]}}